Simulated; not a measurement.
{"series": "SiF2* → SiF* + F* on Mo(110)", "what_changes": "the layer that covers the face", "about": "These values are gathered from the members' own records, and the series may have further members that aren't given here. A pair of members is compared in the methods that have both. The methods disagree on it if two put it in opposite orders, each by more than any stated margin, and it's otherwise too close to tell if one is within that margin. Signs are counted likewise. A percentage is null where the mean size is within the margin. Agreement between methods doesn't show that they're right.", "quantities": [{"quantity": "the top above the free molecule, in eV", "methods_and_checks": ["Plane-wave PAW DFT. rev-vdW-DF2 made the structures and vibrations, from starts that learned potentials proposed, and r²SCAN+rVV10, optB88-vdW and RPBE are single points on those structures. optB88-vdW is close kin to rev-vdW-DF2, so their agreement shows little. RPBE has no dispersion, so it binds large fragments too weakly, to the slab and to each other. A star marks what is adsorbed. Energies are electronic, with no zero-point energy unless they say so. PET-MAD ran with D3 dispersion. A covered cell keeps its whole layer, and no barrier to getting through that is counted. Against 15 barriers of small molecules on Ru, Rh, Ir and NiAl, derived from measurements (three are those of functionals that match molecular beams, one of them RPBE), the mean absolute error was 0.41 eV (46% of the mean size) in rev-vdW-DF2, 0.50 (55%) in r²SCAN+rVV10, 0.35 (39%) in optB88-vdW and 0.16 (18%) in RPBE. On average rev-vdW-DF2 put the 7 from the gas 0.56 eV (77%) too low, the 5 splittings on the surface 0.29 eV (31%) too low and the 3 recombinations 0.28 eV (22%) too high. In rev-vdW-DF2, 29 differences between them of over 0.2 eV (0.87 on average) were 58% off, and 86% had the right sign. So rev-vdW-DF2 missed our pass mark (0.2 eV and 25%, with differences under 50% off and 85% right in sign). RPBE met it. Trends between faces are barely tested. No measured case had a halogen, a precursor or a large ligand, or was on Mo or a silicide. That check is of clean faces. Among spectators only two values were checked, water's binding among O on Ru and CO's barrier to burning among O on Rh (with 0.44 of a layer, against the measured 0.5), and the mean absolute error was 0.18 eV (20% of the mean size) in rev-vdW-DF2, 0.33 (37%) in r²SCAN+rVV10, 0.18 (21%) in optB88-vdW and 0.27 (30%) in RPBE. These are too few for a pass."], "members": [{"member": "none", "rev-vdW-DF2": -2.1, "r²SCAN+rVV10": -2.55, "optB88-vdW": -2.04, "RPBE": -1.62}, {"member": "O*, 12 in the cell, or 10.7 a nm²", "note": "Its own record lists doubts. ", "r²SCAN+rVV10": -1.38, "optB88-vdW": -0.86, "RPBE": -0.19}, {"member": "Si*, 16 in the cell, or 14.3 a nm²", "note": "Its own record lists doubts.", "rev-vdW-DF2": -0.89, "r²SCAN+rVV10": -1.36, "optB88-vdW": -0.83, "RPBE": -0.34}]}]}